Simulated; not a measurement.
{"formula": "SrMoF5", "space_group": "C2/c", "property": "electric field gradients and quadrupole couplings", "method": {"name": "r²SCAN+U (U = 2.7 eV on Mo)", "program": "dft", "known_error": "In our tests on 74 crystals, none a known magnet or with a U, 83 quadrupole couplings lay typically 10% from the measured ones, but small ones can be far off, and in four salts with nearly degenerate d orbitals Fe's Mössbauer splittings were mostly 1.6 to 3 times too large."}, "notes": ["The gradients are for atoms at rest. Vzz is the tensor's principal value of largest size. A coupling is the size of eQVzz/h, for the isotope's tabulated quadrupole moment Q (Stone, IAEA, INDC(NDS)-0833, 2021). A site's number counts its element's sites in the structure's order.", "The gradients are those of the magnetic state, whose order, uneven filling of the orbitals or slight distortion can give a site a gradient or an asymmetry that the structure's symmetry forbids. Where it makes a site's atoms differ, the largest is given. An NQR line leaves out the hyperfine field of that order, which would split it.", "The remaining notes are on the crystal's structure and ground state.", "The gap in r²SCAN+U may be too narrow, but a U on Mo or W can also open a gap in a crystal that is really a metal.", "r²SCAN+U can choose the wrong magnetic order, or give one to a crystal that really has none."], "caution": "Some of these results are doubtful; see the notes after them.", "structure": {"cell": {"a": 9.641, "b": 6.959, "c": 8.064, "beta": 114.65}, "sites": [["Sr", "4e", 0, 0.4585, 0.25], ["Mo", "4a", 0, 0, 0], ["F", "4e", 0, 0.0852, 0.25], ["F", "8f", 0.0093, 0.2951, 0.9726], ["F", "8f", 0.231, 0.0209, 0.6187]], "relaxed_in": "r²SCAN+U (U = 2.7 eV on Mo)", "starting_structure": "a guess, made by putting other elements into a known structure and scaling its cell"}, "values": {"sites": {"Sr": {"Vzz_1e21_V_per_m2": -4.55, "asymmetry": 0.78, "isotope": "87Sr", "quadrupole_coupling_size_MHz": 33.6, "highest_NQR_line_MHz": 5.31}, "Mo": {"Vzz_1e21_V_per_m2": 9.3, "asymmetry": 1.0, "isotope": "95Mo", "quadrupole_coupling_size_MHz": 4.95, "highest_NQR_line_MHz": 1.31}, "F1": {"Vzz_1e21_V_per_m2": 10.1, "asymmetry": 0.51}, "F2": {"Vzz_1e21_V_per_m2": 7.19, "asymmetry": 0.47}, "F3": {"Vzz_1e21_V_per_m2": 8.23, "asymmetry": 0.04}}}, "ground_state": {"method": "r²SCAN+U", "program": "dft", "energy_above_hull_meV_per_atom": 25, "magnetic_order": "antiferromagnetic"}, "notes_on_the_results": {"notes": ["By Löwdin's projections, Mo's d orbitals hold 4.05 electrons, and dxy + dx²−y² − (dxz + dyz)/2 − dz² is +0.04, with z along the axis of Vzz. These counts move charge from anions to cations, so they compare only between sites with like neighbours, and to about 0.03 electron. A positive imbalance makes Vzz more positive, but uneven p orbitals, which aren't counted, often outweigh it.", "Where the asymmetry is near 1, Vzz's sign and axis say little.", "The remaining notes are on the crystal's structure and ground state.", "In rougher runs, whose k-points may differ, another magnetic order has nearly the lowest one's energy, and a gap in r²SCAN+U that is about 0.5 eV narrower."]}, "run_times": {"this_property": ["r²SCAN+U single point with electric field gradients (14 atoms, 180 k-points, spin-polarised): 34 s on 16 vCPUs (AMD EPYC).", "r²SCAN+U single point (14 atoms, 180 k-points, spin-polarised): 45 s on 16 vCPUs (AMD EPYC).", "Together these used 21 vCPU-minutes."]}}